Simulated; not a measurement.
{"formula": "LaAuOSe", "space_group": "Cmme", "property": "phonon spectrum", "method": {"name": "harmonic phonons by finite displacements in r²SCAN", "program": "The DFT code for the forces and phonopy 4.13 for the interpolation, with our own scripts for the force constants and sums", "known_error": "In our tests of r²SCAN on insulators without moments, the highest optical frequency at Γ, without any longitudinal shift, was typically 1.3% from the measured one (91 crystals) and the entropy at 298 K 1.2% (62), with nine in ten within about 6 and 4%, but one soft polar mode was 30% too low."}, "notes": ["The force constants are from frozen waves at 10 distinct wavevectors, on a superlattice that is at least 11 Å across.", "The LO–TO splitting is from Born charges and ε∞ found by perturbation theory with r²SCAN.", "The optical frequencies at Γ are without the shift of the longitudinal modes.", "The sums over the modes are given whether or not the crystal survives to each temperature, and leave out anharmonicity and thermal expansion.", "An instability between the calculated wavevectors could be missed, as could a weak one to a uniform strain.", "The Debye temperature is that of a Debye spectrum with the same mean frequency, and can lie far from the usual one, which rests on the sound waves.", "The dispersion's lines are in the reciprocal axes of the conventional cell, and run from Γ up to the wave that doubles the primitive cell. A point with * is interpolated, which is least sure for the lowest branches, and can make a real mode imaginary. At ζ = 0 the longitudinal modes have their shift for that direction.", "Wavevectors q are in the reciprocal axes of the conventional cell.", "The values leave out spin–orbit coupling.", "The remaining notes are on the crystal's structure and ground state.", "In our tests on compounds of Rh, Ir, Pd, Pt or Au with oxygen or a halogen, the gap in r²SCAN was typically 30 to 50% narrower than HSE06's, which may itself be too wide."], "values": {"has_imaginary_modes": false, "highest_frequency_cm-1": 514, "optical_frequencies_at_gamma_cm-1": [40, 46, 62, 74, 74, 86, 88, 99, 116, 123, 149, 176, 178, 209, 220, 271, 282, 300, 398, 403, 425], "highest_longitudinal_frequency_at_gamma_cm-1": 514, "frequencies_at_zone_boundary_cm-1": {"q = (0, 0, 1/2)": [24, 26, 31, 43, 43, 64, 65, 82, 83, 87, 93, 120, 124, 148, 178, 178, 208, 237, 272, 283, 299, 397, 403, 514], "q = (1, 0, 1/2)": [36, 43, 50, 64, 74, 91, 98, 99, 110, 118, 120, 129, 160, 192, 192, 196, 203, 226, 254, 263, 282, 284, 497, 500], "q = (1, 0, 0)": [36, 43, 50, 63, 74, 90, 94, 109, 110, 117, 120, 124, 162, 190, 192, 197, 204, 226, 254, 263, 281, 283, 500, 500], "q = (1/2, 1/2, 0)": [47, 47, 60, 60, 65, 65, 88, 88, 99, 99, 103, 103, 163, 163, 178, 178, 215, 215, 318, 318, 343, 343, 437, 437], "q = (1/2, 1/2, 1/2)": [47, 47, 58, 58, 65, 65, 83, 83, 100, 100, 103, 103, 167, 167, 178, 178, 213, 213, 317, 317, 343, 343, 438, 438]}, "dispersion_cm-1": {"(ζ, 0, 0)": {"ζ = 0": [0, 0, 0, 40, 48, 62, 74, 79, 86, 88, 99, 116, 123, 149, 176, 189, 209, 220, 271, 300, 367, 398, 403, 425], "ζ = 1/4*": [24, 33, 38, 47, 57, 61, 77, 82, 84, 89, 102, 125, 136, 152, 173, 186, 207, 218, 268, 298, 377, 389, 400, 438], "ζ = 1/2": [31, 46, 50, 62, 63, 69, 69, 90, 97, 107, 110, 130, 163, 164, 167, 183, 213, 215, 260, 293, 340, 347, 452, 466], "ζ = 3/4*": [35, 45, 50, 59, 70, 85, 93, 93, 107, 115, 119, 125, 165, 177, 191, 191, 204, 223, 255, 286, 293, 304, 488, 490], "ζ = 1": [36, 43, 50, 63, 74, 90, 94, 109, 110, 117, 120, 124, 162, 190, 192, 197, 204, 226, 254, 263, 281, 283, 500, 500]}, "(0, ζ, 0)": {"ζ = 0": [0, 0, 0, 40, 46, 62, 74, 74, 86, 88, 113, 116, 123, 149, 176, 178, 209, 220, 282, 300, 369, 398, 403, 425], "ζ = 1/4*": [23, 25, 41, 52, 55, 72, 75, 80, 82, 87, 115, 126, 129, 152, 173, 180, 202, 221, 278, 299, 381, 383, 401, 439], "ζ = 1/2": [37, 43, 62, 63, 63, 67, 80, 84, 97, 109, 111, 128, 153, 162, 179, 185, 195, 222, 269, 295, 340, 341, 453, 467], "ζ = 3/4*": [41, 45, 48, 63, 74, 87, 93, 98, 101, 106, 122, 127, 160, 185, 188, 192, 196, 224, 264, 284, 288, 303, 488, 491], "ζ = 1": [36, 43, 50, 63, 74, 90, 94, 109, 110, 117, 120, 124, 162, 190, 192, 197, 204, 226, 254, 263, 281, 283, 500, 500]}, "(0, 0, ζ)": {"ζ = 0": [0, 0, 0, 40, 46, 64, 74, 74, 88, 97, 99, 116, 123, 149, 176, 178, 209, 237, 271, 282, 300, 398, 403, 514], "ζ = 1/8*": [6, 10, 15, 39, 46, 64, 73, 75, 88, 96, 98, 117, 124, 149, 177, 178, 209, 237, 271, 282, 300, 398, 403, 514], "ζ = 1/4*": [13, 20, 29, 35, 46, 64, 69, 77, 88, 91, 97, 118, 124, 149, 177, 178, 208, 237, 272, 283, 300, 397, 403, 514], "ζ = 3/8*": [19, 27, 31, 39, 44, 65, 66, 80, 86, 87, 94, 119, 124, 148, 178, 178, 208, 237, 272, 283, 299, 397, 403, 514], "ζ = 1/2": [24, 26, 31, 43, 43, 64, 65, 82, 83, 87, 93, 120, 124, 148, 178, 178, 208, 237, 272, 283, 299, 397, 403, 514]}}, "density_of_states": {"bin_width_cm-1": 40, "percent_of_modes": [4, 22, 20, 7, 14, 7, 2, 8, 4, 3, 2, 5, 2]}, "mean_frequency_cm-1": 175, "mean_frequency_by_element_cm-1": {"La": 128, "Au": 77, "O": 352, "Se": 142}, "debye_temperature_of_the_mean_frequency_K": 335, "widest_gap_cm-1": 17, "branch_groups": [{"branches": 18, "range_cm-1": [0, 237], "kinetic_energy_percent": {"Au": 33, "Se": 33, "La": 32}}, {"branches": 6, "range_cm-1": [254, 514], "kinetic_energy_percent": {"O": 96}}], "zero_point_energy_meV_per_atom": 32.5, "vibrational_free_energy_meV_per_atom": {"50 K": 31, "100 K": 26, "200 K": 3, "298 K": -30, "600 K": -174, "1000 K": -423}, "vibrational_entropy_J_per_K_mol_atoms": {"50 K": 6.2, "100 K": 14.9, "200 K": 27.9, "298 K": 36.7, "600 K": 53.4, "1000 K": 66.0}, "isochoric_heat_capacity_J_per_K_mol_atoms": {"50 K": 9.4, "100 K": 15.9, "200 K": 21.2, "298 K": 23.0, "600 K": 24.4, "1000 K": 24.7}, "isochoric_specific_heat_at_298_K_J_per_g_K": 0.214, "mean_on_site_force_constant_N_per_m": {"La": 162, "Au": 100, "O": 124, "Se": 109}, "rms_displacement_along_one_axis_at_298_K_Å": {"La": 0.079, "Au": 0.116, "O": 0.088, "Se": 0.1}, "rms_displacement_along_one_axis_at_0_K_Å": {"La": 0.034, "Au": 0.039, "O": 0.058, "Se": 0.044}, "rms_displacement_by_axis_at_298_K_Å": {"La": {"a": 0.076, "b": 0.076, "c": 0.086}, "Au": {"a": 0.115, "b": 0.119, "c": 0.114}, "O": {"a": 0.082, "b": 0.084, "c": 0.098}, "Se": {"a": 0.099, "b": 0.11, "c": 0.092}}}, "structure": {"cell": {"a": 5.89, "b": 5.915, "c": 9.538}, "sites": [["La", "4g", 0, 0.25, 0.3747], ["Au", "4e", 0.25, 0.25, 0], ["O", "4b", 0.25, 0, 0.5], ["Se", "4g", 0, 0.25, 0.7895]], "relaxed_in": "r²SCAN", "starting_structure": "a calculated one from the Open Quantum Materials Database"}, "ground_state": {"method": "r²SCAN", "program": "dft", "energy_above_hull_meV_per_atom": 0, "magnetic_order": "none"}, "notes_on_the_results": {"notes": ["The zone's boundary is listed only where a wave doubles the cell. The softest mode there has 68% of its kinetic energy on La and 25% on Se, and moves the atoms mostly along b."]}, "run_times": {"this_property": ["r²SCAN single point, 11 runs (8 atoms, 128 k-points): 14 to 30 s each on 4 vCPUs (AMD EPYC), summing to 4.8 min.", "r²SCAN single point, 44 runs: from 19 s (16 atoms, 64 k-points) to 53 s (32 atoms, 32 k-points) on 16 vCPUs, summing to 22 min.", "r²SCAN DFPT permittivity and Born charges with their ground state (8 atoms, 128 k-points, 432-point k-mesh for the density and further k-points of its own for the field's response): 76 s on 16 vCPUs (AMD EPYC).", "phonopy, phonon spectrum and thermal properties from given force constants (8 atoms): 3 s on 4 vCPUs (Intel Xeon).", "phonopy, phonon density of states from given force constants (8 atoms): 2 s on 4 vCPUs (Intel Xeon).", "phonopy, phonon dispersion from given force constants (8 atoms): 2 s on 4 vCPUs (Intel Xeon).", "Together these used 6.6 vCPU-hours."]}}